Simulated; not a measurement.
{"formula": "Ba2GaTe", "space_group": "Cmcm", "property": "band gap", "method": {"name": "HSE06, without phonons or spin–orbit coupling", "program": "dft", "known_error": "We have no test on such magnets, and in our tests on 44 magnetic insulators of 3d metals HSE06 missed the measured gap by 0.7 eV on average."}, "notes": ["Whether the gap is direct is judged in the zone of the magnetic cell, which is twice as large as the crystal's primitive cell and folds its bands.", "Spin–orbit coupling, which is left out, may narrow or close this gap.", "In our tests on 257 tellurides, it took 0.2 eV off the gap in the median, and up to 0.6.", "HSE06 with spin–orbit coupling isn't set up here for magnets.", "The remaining notes are on the crystal's structure and ground state.", "r²SCAN+rVV10 can give a metal moments that are too large, or that the real one lacks, and can choose the wrong order."], "caution": "The crystal's structure or ground state is in some doubt; see the notes after the results.", "values": {"band_gap_eV": 0.14, "gap_type": "indirect", "least_direct_gap_eV": 0.35, "band_gap_with_spin_orbit_eV": null, "sizes_of_the_largest_moments_within_atomic_spheres_μB": {"Ga": 0.17}}, "structure": {"cell": {"a": 4.91, "b": 27.422, "c": 4.785}, "sites": [["Ba", "4c", 0, 0.0633, 0.25], ["Ba", "4c", 0, 0.3172, 0.25], ["Ga", "4c", 0, 0.4705, 0.25], ["Te", "4c", 0, 0.1897, 0.25]], "relaxed_in": "r²SCAN+rVV10", "starting_structure": "a calculated one from the Alexandria database"}, "ground_state": {"method": "r²SCAN+rVV10", "program": "dft", "energy_above_hull_meV_per_atom": 67, "band_gap_eV": 0.0, "band_gap_with_spin_orbit_eV": 0.0, "magnetic_order": "antiferromagnetic"}, "notes_on_the_results": {"notes": ["The remaining notes are on the crystal's structure and ground state.", "Against the structure on which the magnetic orders were first compared, the lowest one's relaxation strains the crystal by up to 2.6% and shifts atoms by up to 0.10 Å.", "The ground state's bands, in r²SCAN+rVV10, touch or overlap only slightly, and that functional can close a real gap."]}, "run_times": {"this_property": ["HSE06 single point with band energies, 3 runs (16 atoms, 30 k-points, spin-polarised): from 59 s to 2.3 min (both of those: bands at 5 k-points) on 32 vCPUs (AMD EPYC), summing to 4.4 min."]}}